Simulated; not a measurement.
{"formula": "Ba3NiNb2O9", "space_group": "P-3m1", "property": "infrared spectrum", "method": {"name": "r²SCAN+U (U = 2.4 eV on Ni), from the harmonic vibrations at Γ and the Born charges, with those charges from Berry phases, and with the electronic permittivity in HSE06", "program": "dft", "known_error": "In our tests of r²SCAN on 200 measured infrared and Raman lines of 41 crystals, half of the frequencies were within 1.6% and nine in ten within 7%, soft ones worst, but no intensity was compared with a measurement; none of those tests was on a magnet."}, "notes": ["By symmetry, the optical modes are 4A1g + 5Eg, seen in Raman spectra alone; 7A2u + 9Eu, seen in infrared spectra alone; and 2A1u + A2g, seen in neither.", "The magnetic order has less symmetry than the atoms, and the modes are averaged over its domains, so any splitting that it causes is left out.", "The lines are at their harmonic, transverse frequencies. Stability away from Γ wasn't calculated. Intensities are areas, averaged over directions and for a mole of the formula as it's written. A relative one has the largest as 100, and is null where symmetry forbids the line. Brackets give the direction of the field that is absorbed. Only the main shares of the kinetic energy are given. A line with no motion named may still stretch bonds.", "The remaining notes are on the crystal's structure and ground state.", "In our tests on oxides of divalent Mn or Ni, the gap in r²SCAN with a U was mostly too narrow, by up to 1.8 eV.", "r²SCAN+U can choose the wrong magnetic order, or give one to a crystal that really has none."], "caution": "Some of these results are doubtful; see the notes after them.", "values": {"infrared_active_lines": 16, "strongest_line_cm-1": 214, "its_intensity_km_per_mol": 5995, "total_intensity_km_per_mol": 19052, "highest_polar_longitudinal_frequency_cm-1": 787, "lines": [{"frequency_cm-1": 99, "symmetry": "A2u (∥ c)", "relative_intensity": 1, "raman_active": false, "kinetic_energy": "Ba 94%"}, {"frequency_cm-1": 102, "symmetry": "Eg", "relative_intensity": null, "raman_active": true, "kinetic_energy": "Ba 93%"}, {"frequency_cm-1": 105, "symmetry": "A1g", "relative_intensity": null, "raman_active": true, "kinetic_energy": "Ba 94%"}, {"frequency_cm-1": 113, "symmetry": "Eu (⊥ c)", "relative_intensity": 0, "raman_active": false, "kinetic_energy": "Ba 95%"}, {"frequency_cm-1": 140, "symmetry": "A2u (∥ c)", "relative_intensity": 7, "raman_active": false, "kinetic_energy": "Ba 48%, O 22%, Nb 18%"}, {"frequency_cm-1": 140, "symmetry": "Eu (⊥ c)", "relative_intensity": 20, "raman_active": false, "kinetic_energy": "Ba 48%, O 25%"}, {"frequency_cm-1": 161, "symmetry": "Eu (⊥ c)", "relative_intensity": 23, "raman_active": false, "kinetic_energy": "O 83%, Ni 16%"}, {"frequency_cm-1": 175, "symmetry": "A1u", "relative_intensity": null, "raman_active": false, "kinetic_energy": "O 100%"}, {"frequency_cm-1": 177, "symmetry": "Eg", "relative_intensity": null, "raman_active": true, "kinetic_energy": "O 69%, Nb 25%"}, {"frequency_cm-1": 186, "symmetry": "A2g", "relative_intensity": null, "raman_active": false, "kinetic_energy": "O 100%"}, {"frequency_cm-1": 214, "symmetry": "Eu (⊥ c)", "relative_intensity": 100, "raman_active": false, "kinetic_energy": "O 61%, Nb 36%", "motion": "stretches Nb–O"}, {"frequency_cm-1": 218, "symmetry": "A2u (∥ c)", "relative_intensity": 18, "raman_active": false, "kinetic_energy": "Ni 76%, O 20%"}, {"frequency_cm-1": 235, "symmetry": "Eu (⊥ c)", "relative_intensity": 6, "raman_active": false, "kinetic_energy": "Ni 64%, O 26%"}, {"frequency_cm-1": 267, "symmetry": "A1u", "relative_intensity": null, "raman_active": false, "kinetic_energy": "O 100%"}, {"frequency_cm-1": 270, "symmetry": "A1g", "relative_intensity": null, "raman_active": true, "kinetic_energy": "Nb 74%, O 20%"}, {"frequency_cm-1": 273, "symmetry": "Eu (⊥ c)", "relative_intensity": 10, "raman_active": false, "kinetic_energy": "O 94%"}, {"frequency_cm-1": 296, "symmetry": "Eg", "relative_intensity": null, "raman_active": true, "kinetic_energy": "Nb 50%, O 49%"}, {"frequency_cm-1": 306, "symmetry": "A2u (∥ c)", "relative_intensity": 41, "raman_active": false, "kinetic_energy": "Nb 47%, O 47%"}, {"frequency_cm-1": 382, "symmetry": "Eg", "relative_intensity": null, "raman_active": true, "kinetic_energy": "O 91%"}, {"frequency_cm-1": 405, "symmetry": "Eu (⊥ c)", "relative_intensity": 0, "raman_active": false, "kinetic_energy": "O 100%"}, {"frequency_cm-1": 428, "symmetry": "A2u (∥ c)", "relative_intensity": 0, "raman_active": false, "kinetic_energy": "O 98%"}, {"frequency_cm-1": 433, "symmetry": "A1g", "relative_intensity": null, "raman_active": true, "kinetic_energy": "O 85%"}, {"frequency_cm-1": 485, "symmetry": "Eu (⊥ c)", "relative_intensity": 16, "raman_active": false, "kinetic_energy": "O 99%", "motion": "stretches Nb–O"}, {"frequency_cm-1": 539, "symmetry": "A2u (∥ c)", "relative_intensity": 31, "raman_active": false, "kinetic_energy": "O 95%", "motion": "stretches Nb–O"}, {"frequency_cm-1": 560, "symmetry": "Eg", "relative_intensity": null, "raman_active": true, "kinetic_energy": "O 90%", "motion": "stretches Nb–O"}, {"frequency_cm-1": 596, "symmetry": "Eu (⊥ c)", "relative_intensity": 42, "raman_active": false, "kinetic_energy": "O 93%", "motion": "stretches Nb–O"}, {"frequency_cm-1": 781, "symmetry": "A1g", "relative_intensity": null, "raman_active": true, "kinetic_energy": "O 94%", "motion": "stretches Nb–O"}, {"frequency_cm-1": 786, "symmetry": "A2u (∥ c)", "relative_intensity": 0, "raman_active": false, "kinetic_energy": "O 100%", "motion": "stretches Nb–O"}]}, "structure": {"cell": {"a": 5.767, "c": 7.084}, "sites": [["Ba", "1a", 0, 0, 0], ["Ba", "2d", "1/3", "2/3", 0.3356], ["Ni", "1b", 0, 0, 0.5], ["Nb", "2d", "1/3", "2/3", 0.8214], ["O", "3e", 0.5, 0, 0], ["O", "6i", 0.1714, 0.8286, 0.6741]], "relaxed_in": "r²SCAN+U (U = 2.4 eV on Ni)", "starting_structure": "a calculated one from the Open Quantum Materials Database"}, "ground_state": {"method": "r²SCAN+U", "program": "dft", "energy_above_hull_meV_per_atom": 0, "magnetic_order": "antiferromagnetic"}, "notes_on_the_results": {"notes": ["The field's k-mesh was a little too coarse. So HSE06's response is corrected by half of the change that PBEsol+U shows from that mesh to a converged one, since HSE06's electronic permittivity changed by about that share in our tests. Uncorrected, the mean electronic permittivity is 4.54. In our tests HSE06's electronic permittivity was 5% below the measured one in MnO, and 7 to 25% below PBEsol+U's in four oxides.", "The Born charges, as means over directions and each element's atoms, are 2.78 for Ba, 2.66 for Ni, 6.90 for Nb and −2.76 for O."]}, "run_times": {"this_property": ["r²SCAN+U finite-difference Γ-point phonons with their ground state (30 atoms, 24 k-points, spin-polarised): 39 min on 16 vCPUs (AMD EPYC).", "r²SCAN+U single point with Berry-phase polarisation, 28 runs (30 atoms, 4×4×4 k-mesh, spin-polarised): 91 s to 5.6 min each on 16 vCPUs, summing to 74 min.", "HSE06 single point (30 atoms, 9 k-points, spin-polarised): 3.8 min on 16 vCPUs (Intel Xeon).", "HSE06 DFPT permittivity and Born charges with their ground state (30 atoms, 9 k-points, spin-polarised): 13 min on 32 vCPUs (AMD EPYC).", "PBEsol+U single point (30 atoms, 24 k-points, spin-polarised): 17 s on 4 vCPUs (AMD EPYC).", "PBEsol+U single point (30 atoms, 108 k-points, spin-polarised): 28 s on 16 vCPUs (AMD EPYC).", "PBEsol+U single point with band energies, 3 runs (30 atoms, 108 k-points, spin-polarised): from 38 s (bands at 46 k-points) to 90 s (bands at 20 k-points) on 16 vCPUs, summing to 2.9 min.", "PBEsol+U DFPT permittivity and Born charges with their ground state, 2 runs (30 atoms, spin-polarised): 61 s (9 k-points) and 3.5 min (24 k-points, 96-point k-mesh for the field's response in a reduced basis) on 16 vCPUs (AMD EPYC).", "Together these used 40 vCPU-hours."]}}